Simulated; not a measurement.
{"film": "amorphous In–Zn oxide (In:Zn = 1:1)", "defect": "one added O", "series": "Added O atoms in amorphous In–Zn oxide (In:Zn = 1:1), from site to site", "method": "Plane-wave PAW DFT in our DFT code, at the one k-point (¼, ¼, ¼) and at the film's own fixed lattice. r²SCAN found the structures, with the middle of a smooth cutoff at 330 eV in the searches and then at 540 eV. HSE06, DD-PBE0 and HISS are single points at those structures, at 510 eV. DD-PBE0 has 1/ε∞ = 0.248 of exact exchange, by the film's calculated ε∞, and HISS is a double range-separated hybrid. An even number of electrons was relaxed without spin, and then tested for a lower magnetic state in r²SCAN, but in the hybrids only at a peroxide's saddles with a narrow gap. \"HSE06, relaxed\" is no single point, but has each structure converged again in HSE06. At each charge DFT relaxed starting structures about the site. Where a first round of those gave a form of the wanted sort, with an even number of electrons, a learned potential proposed more. The lowest form of that sort was taken, which needn't be the lowest in the cell. Where hops were searched, it then settled, step by step, into any lower minimum that it reaches with its charge kept, either over less than 0.2 eV or, if that minimum is no hop away, by a way no higher than its lowest hop. The film wasn't annealed about it. At −2 the added O is an oxide ion like the rest, and is taken to be the one that is left over when all O are matched to the perfect film's sites by the least movement. At 0 two O are bonded, as a peroxide. The first starts lay within about 3.5 Å of the chosen O, and were followed wherever they relaxed to. The charge −1, which has one hole within 4.2 Å of the added O, was searched from their forms. A single hole counts as trapped if two atoms have at least 0.45 of its spin in r²SCAN, by Hirshfeld's moments. r²SCAN tends to spread a hole, and to distort the film too little about it. It may find none where a hybrid would, and the hybrids' single points may bind one too weakly. That, or a missed form, would make the correlation energy U too low. So a hole was also relaxed in HSE06 directly, with the metals pushed back from one O near the defect, and the spin set there. It began from r²SCAN's lowest minimum, or from the form with no hole, and r²SCAN's starts may include its result. In \"HSE06, relaxed\", levels and comparisons between sites take the lower of the two forms, unless that hole went over 4.2 Å away. Where it's over 0.1 eV the lower, those comparisons leave out the other methods' values that involve this charge, as a film's means always do. They leave out those values in every method where HSE06's hole didn't stay at the defect, and r²SCAN's lies over 0.2 eV above one that spread or went elsewhere. A formation energy has the Fermi level at the same method's conduction edge, counts O from ½O₂ at rest, and has Kumagai and Oba's correction for a charge's images. A level (q/q′) is the Fermi level at which those charges' lowest forms tie. Unless they say otherwise, levels are counted from the same method's conduction edge in the perfect cell, with its atoms at rest, so a positive one is in the band. The valence edge is that cell's highest filled level, and a level under it means that the holes would rather be in the band. Two charges' forms may lie at different places, and what is calculated from both then includes the energy of that move. The edges are from a 2×2×2 mesh through Γ. Electrons that spread over more than a quarter of the atoms are the band's, and give no value. Atoms' charges and spins, lengths and harmonic wavenumbers are r²SCAN's, the last with all but the defect's own atoms held. A free energy adds the ideal gases, those atoms' modes and an O₂'s spin states, less the chosen O's three modes for each O of the film that those atoms include or replace, and no other change in the film's vibrations or edges. To see whether the glass itself had relaxed, each of r²SCAN's forms was undone and relaxed, which can miss a gain. A form one hop away wasn't, and may include one. It's the end of a hop that was recorded, and others may end lower. In, Ga and Zn count as bonded to O, F or N within 2.65, 2.35 and 2.5 Å, and to Cl within 0.35 more. Two anions are bonded within 2.1 Å, or 2.3 with Cl. A metal's count of O leaves out an added O₂. Its bond to O is broken or made if it passes that length by 0.15 Å on both sides. Coordinates are in Å from the middle of the defect's anions, or from the O that has most of a lone hole, as are a form's distances to the chosen site and to other forms. The film's change leaves out any atom that is added or taken out, with its bonds.", "film's_making": "The film is modelled by 7 cubic, periodic and stoichiometric cells of 162 atoms, with no surface and no hydrogen of their own. A learned potential cooled each from a melt, at 10 K/ps from 1,900 to 700 K, at no pressure. 5 more of this film's cells were dropped for beginning to crystallise. r²SCAN relaxed the cells to zero pressure, though a cube keeps a shear stress of about 1 GPa, and aged them: it put a vacancy (neutral, and +2) or a proton at each O, or a hydride beside each metal atom, relaxed, undid that and relaxed again, and kept any form that was over 0.04 eV lower with no O–O or metal–metal bond. A wider search can still find lower ones. A sputtered or ALD film isn't made so, and its structure may differ.", "known_errors": "At 30 sites of ten such defects in three compositions, r²SCAN's search was repeated with up to twice the starts and other random shakes. Of their 55 forms, 51 kept their energy within 0.05 eV. The other four differed by 0.3 to 0.5 eV (20 to 35% of r²SCAN's mean gap), two each way, so a search can miss a lower form. In cells four times as large, relaxed again in r²SCAN at the lower cutoff and with no new search, 55 formation energies moved by 0.13 eV, and 39 levels by 0.12 (root mean squares; both about 9% of that gap). Those of charged added O, of two holes and of two trapped electrons moved by up to 0.5. At the same structures, 16 r²SCAN levels differed in VASP by 0.04 eV, and 47 formation energies by 0.08 (root mean squares; 3 and 6% of that gap). From each method's conduction edge, 27 two-electron levels of added O, and of N, F or Cl in an O's place, lay on average 0.60 eV higher in r²SCAN than in the RPA with G₀W₀'s edge, and 0.42 higher in HSE06 (20 and 14% of G₀W₀'s gap). DD-PBE0's and HISS's differed from the RPA's by 2 and 4% of it (root mean squares).", "lab_check": "No energy or level of this defect in an amorphous film was compared with a measurement, so those and their trends with composition are unchecked. We found no sound measured energy of a peroxide of In, Ga or Zn. In crystals, the enthalpies of making Li₂O₂, SrO₂ and BaO₂ from their metals' oxides and O₂ were compared with measured ones, at 298 K and with r²SCAN's harmonic modes. HSE06's were too high by 0.29 eV for each added O (a root mean square; 49% of their size), which misses our bar of 0.2 eV, DD-PBE0's by 49%, HISS's by 41% and r²SCAN's by 27%. HSE06's changes between metals were off by 17% of the measured changes, within our bar of 50%. HSE06's gap of amorphous InGaZnO₄ is 21% under measured ones, and DD-PBE0's and HISS's are 8 to 9% over.", "cell": {"atoms": "In36 Zn36 O90", "side_Å": 12.82, "film's_density_g/cm³": 6.32}, "site": "cell 1, site 97, an O that was chosen at random, apart from its cell's others", "cell's_gap_eV": {"r²SCAN": 1.0, "HSE06": 2.09, "DD-PBE0": 2.76, "HISS": 2.97, "HSE06, relaxed": 2.17}, "calculated_static_permittivity_in_the_correction": 14.6, "charges": [{"charge": "0", "starting_structures": "42", "it_is": "a peroxide ion", "bonds": ["O–O at 1.472 Å"], "its_anions": [{"atom": "O", "its_metals_(and_how_many_O_each_has)": "Zn at 2.08 Å (4 O), In at 2.18 Å (6 O)", "Bader_charge_e": -0.7}, {"atom": "O", "its_metals_(and_how_many_O_each_has)": "Zn at 1.96 Å (4 O), In at 2.19 Å (5 O), Zn at 2.36 Å (5 O)", "Bader_charge_e": -0.73}], "from_the_chosen_site_Å": 3.08, "film's_change": {"furthest_move": "O by 0.71 Å", "move_over_0.5_Å": "1 O", "bonds_broken": "1 In–O"}, "atoms_within_3.5_Å_xyz": "O -0.23 -0.11 -0.69; O 0.23 0.11 0.69; Zn -1.40 0.93 1.44; Zn 0.73 -1.92 -1.08; In 2.40 0.34 0.66; In -0.93 1.69 -1.70; O 0.40 -2.69 0.67; Zn 0.49 -1.60 2.30; O 2.48 -1.02 -1.02; O -1.26 2.58 0.24; O 2.04 2.22 -0.13; O -2.60 0.35 -1.88; O 1.90 -0.13 2.65; O -2.94 -0.15 1.48; Zn 0.53 3.29 0.53; O -0.44 -2.11 -2.61", "its_own_atoms'_wavenumbers_cm⁻¹": [894, 504, 465, 315, 275, 186], "highest_filled_Kohn–Sham_level,_where_it's_over_the_valence_edge_and_lies_at_the_defect,_from_the_conduction_edge_eV": {"HSE06, relaxed": -1.98}, "formation_energy_eV": {"r²SCAN": 0.86, "HSE06": 1.01, "DD-PBE0": 1.01, "HISS": 0.88, "HSE06, relaxed": 1.01}, "to_add_for_a_free_energy_eV": {"against": "0.2 bar of O₂"}}, {"charge": "−1", "starting_structures": "8, of which 3 spread the hole over many atoms", "its_anions": [{"atom": "O", "its_metals_(and_how_many_O_each_has)": "Zn at 1.89 Å (5 O), In at 2.20 Å (6 O), In at 2.31 Å (6 O)", "Bader_charge_e": -1.14, "spin": 0.28}], "atoms_with_at_least_0.1_of_the_hole's_spin": [{"atom": "O", "its_metals_(and_how_many_O_each_has)": "Zn at 1.89 Å (5 O), In at 2.20 Å (6 O), In at 2.31 Å (6 O)", "Bader_charge_e": -1.14, "spin": 0.28, "is_the_defect's_own_atom": true}, {"atom": "O", "its_metals_(and_how_many_O_each_has)": "Zn at 1.97 Å (5 O), Zn at 2.04 Å (4 O), In at 2.22 Å (6 O), In at 2.25 Å (6 O)", "Bader_charge_e": -1.18, "spin": 0.2, "from_the_first_Å": 2.62, "is_the_defect's_own_atom": false}, {"atom": "Zn", "Bader_charge_e": 1.41, "spin": 0.14, "from_the_first_Å": 1.89, "is_the_defect's_own_atom": false}, {"atom": "O", "its_metals_(and_how_many_O_each_has)": "Zn at 1.94 Å (5 O), In at 2.09 Å (6 O), In at 2.18 Å (5 O), In at 2.55 Å (6 O)", "Bader_charge_e": -1.25, "spin": 0.1, "from_the_first_Å": 3.82, "is_the_defect's_own_atom": false}], "from_the_chosen_site_Å": 3.81, "film's_change": {"furthest_move": "O by 1.16 Å", "move_over_0.5_Å": "2 O, 2 In and 3 Zn", "bonds_broken": "4 In–O and 4 Zn–O", "bonds_made": "4 In–O and 2 Zn–O"}, "atoms_within_3.5_Å_xyz": "O 0.00 0.00 0.00; Zn -0.24 1.87 0.02; In 1.90 -0.18 1.09; In -2.18 -0.54 0.52; O -1.74 1.51 1.25; O -1.55 -1.78 -1.20; In 0.14 -2.81 -0.25; O 1.16 1.84 1.88; O 2.05 -2.05 0.27; O 0.74 2.35 -1.59; Zn -0.46 1.00 2.76; O 0.56 -0.69 2.89; O -1.44 -2.35 1.49; O 0.92 -2.30 -2.44; In -0.93 -1.30 -3.11", "formation_energy_eV": {"r²SCAN": 0.25, "HSE06": 0.81, "DD-PBE0": 0.51, "HISS": 0.58, "HSE06, relaxed": 0.69}, "of_which_the_images'_correction_in_r²SCAN_eV": 0.05, "the_hole_as_it_relaxed_in_HSE06_directly,_with_that_method's_lengths_and_spins": {"its_anions": [{"atom": "O", "its_metals_(and_how_many_O_each_has)": "Zn at 1.97 Å (5 O), In at 2.23 Å (6 O), In at 2.43 Å (7 O)", "spin": 0.72}], "atoms_with_at_least_0.1_of_the_hole's_spin": [{"atom": "O", "its_metals_(and_how_many_O_each_has)": "Zn at 1.97 Å (5 O), In at 2.23 Å (6 O), In at 2.43 Å (7 O)", "spin": 0.72, "is_the_defect's_own_atom": true}, {"atom": "O", "its_metals_(and_how_many_O_each_has)": "Zn at 1.99 Å (5 O), Zn at 2.01 Å (4 O), In at 2.18 Å (7 O), In at 2.29 Å (6 O)", "spin": 0.13, "from_the_first_Å": 2.53, "is_the_defect's_own_atom": false}], "from_the_chosen_site_Å": 3.91, "from_the_other_charges'_forms_Å": {"0": 5.1, "−2": 0.2}, "film's_change": {"furthest_move": "In by 1.21 Å", "move_over_0.5_Å": "2 In, 2 O and 3 Zn", "bonds_broken": "4 In–O and 5 Zn–O", "bonds_made": "6 In–O and 3 Zn–O"}, "formation_energy_eV": {"HSE06, relaxed": 0.69}}}, {"charge": "−2", "starting_structures": "39", "it_is": "an oxide ion", "its_anions": [{"atom": "O", "its_metals_(and_how_many_O_each_has)": "Zn at 1.99 Å (5 O), In at 2.14 Å (6 O), In at 2.33 Å (6 O), In at 2.40 Å (7 O)", "Bader_charge_e": -1.3}], "from_the_chosen_site_Å": 3.94, "film's_change": {"furthest_move": "In by 1.23 Å", "move_over_0.5_Å": "2 In, 2 O and 3 Zn", "bonds_broken": "4 In–O and 4 Zn–O", "bonds_made": "5 In–O and 3 Zn–O"}, "atoms_within_3.5_Å_xyz": "O 0.00 0.00 0.00; Zn -0.23 1.97 -0.06; In 1.87 0.01 1.04; In -2.26 -0.29 0.46; In 0.08 -2.37 -0.35; O -1.72 -1.49 -1.33; O -1.83 1.71 1.17; O 2.10 -1.88 0.25; O 1.11 2.05 1.79; O 0.49 -0.45 2.87; Zn -0.56 1.21 2.64; O -1.55 -2.10 1.44; O 0.66 2.56 -1.72; O 0.83 -2.02 -2.51", "its_own_atoms'_wavenumbers_cm⁻¹": [460, 430, 270], "formation_energy_eV": {"r²SCAN": -0.29, "HSE06": -0.32, "DD-PBE0": -0.92, "HISS": -1.12, "HSE06, relaxed": -0.39}, "of_which_the_images'_correction_in_r²SCAN_eV": 0.28, "to_add_for_a_free_energy_eV": {"against": "0.2 bar of O₂"}}], "between_the_charges'_forms_in_r²SCAN_Å": {"0 and −1": 5.0, "0 and −2": 5.0, "−1 and −2": 0.3}, "levels_from_the_conduction_edge_eV": {"(0/−2)": {"r²SCAN": -0.57, "HSE06": -0.67, "DD-PBE0": -0.97, "HISS": -1.0, "HSE06, relaxed": -0.7}, "(0/−1)": {"r²SCAN": -0.6, "HSE06": -0.21, "DD-PBE0": -0.5, "HISS": -0.3, "HSE06, relaxed": -0.31}, "(−1/−2)": {"r²SCAN": -0.54, "HSE06": -1.13, "DD-PBE0": -1.43, "HISS": -1.7, "HSE06, relaxed": -1.08}}, "those_levels_over_the_valence_edge_eV": {"(0/−2)": {"r²SCAN": 0.43, "HSE06": 1.43, "DD-PBE0": 1.79, "HISS": 1.97, "HSE06, relaxed": 1.47}, "(0/−1)": {"r²SCAN": 0.4, "HSE06": 1.89, "DD-PBE0": 2.26, "HISS": 2.67, "HSE06, relaxed": 1.86}, "(−1/−2)": {"r²SCAN": 0.46, "HSE06": 0.97, "DD-PBE0": 1.33, "HISS": 1.27, "HSE06, relaxed": 1.09}}, "correlation_energy_U,_the_second_electron's_level_less_the_first's_eV": {"r²SCAN": 0.06, "HSE06": -0.92, "DD-PBE0": -0.94, "HISS": -1.41, "HSE06, relaxed": -0.76}, "stablest_of_these_charges_at_the_conduction_edge,_before_any_hop": {"r²SCAN": "−2", "HSE06": "−2", "DD-PBE0": "−2", "HISS": "−2", "HSE06, relaxed": "−2"}, "those_methods_agree_on_it": true, "note_on_the_runs": "A run of rough relaxations has up to four, with the time of all and the steps of the longest.", "run_times": ["rough r²SCAN relaxations of a search, in our DFT code, 33 runs (162 to 163 atoms): 104 to 2,167 s each on 4 vCPUs (AMD EPYC, Intel Xeon).", "relaxations with a learned potential, and not DFT, 2 runs (163 atoms): 7 to 8 s each on one shared H100.", "r²SCAN relaxation and single point, in our DFT code, 5 runs (162 to 163 atoms): 148 to 500 s each on 8 vCPUs (AMD EPYC, Intel Xeon).", "single points in HSE06, DD-PBE0, HISS, with the search for lower states, in our DFT code, 3 runs (163 atoms): 49 to 202 s each on one H100.", "HSE06 relaxation and single point, in our DFT code, 4 runs (163 atoms): 21 to 85 s each on one H100.", "r²SCAN force constants by finite differences, in our DFT code, 3 runs (162 to 163 atoms): 189 to 480 s each on 8 vCPUs (AMD EPYC, Intel Xeon).", "the molecule O₂ in each method, in our DFT code (2 atoms): 44 s on one H200.", "rough r²SCAN relaxations of a search, in our DFT code (162 atoms): 13 s on one H200.", "r²SCAN relaxation and single point, in our DFT code (162 atoms): 11 s on one H200.", "single points in HSE06, DD-PBE0, HISS, with the search for lower states, in our DFT code (162 atoms): 38 s on one H200.", "HSE06 relaxation and single point, in our DFT code (162 atoms): 19 s on one H200.", "single points in r²SCAN, HSE06, DD-PBE0, HISS, with the search for lower states, in our DFT code (162 atoms): 113 s on one H200.", "single points in HSE06, with the search for lower states, in our DFT code (162 atoms): 45 s on one H200."]}